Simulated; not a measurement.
{"formula": "NaPb2ICl4", "space_group": "C2/m", "property": "electric field gradients and quadrupole couplings", "method": {"name": "r²SCAN+rVV10", "program": "dft", "known_error": "In our tests on 74 crystals, 83 quadrupole couplings of various elements lay typically 10% from the measured ones, and within 25% four times in five, though small ones can be far off."}, "notes": ["The gradients are for atoms at rest. Vzz is the tensor's principal value of largest size. A coupling is the size of eQVzz/h, for the isotope's tabulated quadrupole moment Q (Stone, IAEA, INDC(NDS)-0833, 2021). A site's number counts its element's sites in the structure's order.", "Spin–orbit coupling is left out, which can move the gradients at and beside Pb and I. In our tests it moved some heavy elements' by next to nothing, and Bi's in Bi₂Se₃ by over half.", "We haven't compared a gradient at Pb with measurement, so the known error doesn't cover it.", "The remaining notes are on the crystal's structure and ground state.", "Without spin–orbit coupling, the gap in r²SCAN+rVV10 of a halide of Tl or Pb is typically about 10% too narrow.", "With spin–orbit coupling a gap in r²SCAN+rVV10 is usually too narrow, so it needn't be nearer the real one than the gap without."], "caution": "The crystal's structure or ground state is in some doubt; see the notes after the results.", "structure": {"cell": {"a": 13.368, "b": 4.175, "c": 8.448, "beta": 110.68}, "sites": [["Na", "2a", 0, 0, 0], ["Pb", "4i", 0.1932, 0, 0.718], ["I", "2d", 0, 0.5, 0.5], ["Cl", "4i", 0.1728, 0, 0.3222], ["Cl", "4i", 0.3671, 0, 0.0459]], "relaxed_in": "r²SCAN+rVV10", "starting_structure": "a calculated one from the Alexandria database"}, "values": {"sites": {"Na": {"Vzz_1e21_V_per_m2": 0.53, "asymmetry": 0.16, "isotope": "23Na", "quadrupole_coupling_size_MHz": 1.33, "highest_NQR_line_MHz": 0.667}, "Pb": {"Vzz_1e21_V_per_m2": 16.0, "asymmetry": 0.32}, "I": {"Vzz_1e21_V_per_m2": -30.1, "asymmetry": 0.48, "isotope": "127I", "quadrupole_coupling_size_MHz": 501, "highest_NQR_line_MHz": 144}, "Cl1": {"Vzz_1e21_V_per_m2": -3.67, "asymmetry": 0.15, "Vzz_axis": "at 87° to its shortest bond (to Pb)", "isotope": "35Cl", "quadrupole_coupling_size_MHz": 7.26, "highest_NQR_line_MHz": 3.64}, "Cl2": {"Vzz_1e21_V_per_m2": -1.28, "asymmetry": 0.78, "Vzz_axis": "along a", "isotope": "35Cl", "quadrupole_coupling_size_MHz": 2.53, "highest_NQR_line_MHz": 1.39}}}, "ground_state": {"method": "r²SCAN+rVV10", "program": "dft", "energy_above_hull_meV_per_atom": 34, "magnetic_order": "none"}, "notes_on_the_results": {"notes": ["By Löwdin's projections, Cl1's p orbital along the axis of Vzz holds 1.89 electrons, and the two across it 1.80 each on average; Cl2's p orbital along the axis of Vzz holds 1.88 electrons, and the two across it 1.84 each on average. These counts move charge from anions to cations, so they compare only between sites with like neighbours, and to about 0.03 electron. In our tests an imbalance of under 0.2 electron followed the gradient poorly.", "The remaining notes are on the crystal's structure and ground state.", "The crystal's relaxation moved far from the starting structure."]}, "run_times": {"this_property": ["r²SCAN+rVV10 single point with electric field gradients (8 atoms, 200 k-points): 33 s on 4 vCPUs (Intel Xeon).", "r²SCAN+rVV10 single point (8 atoms, 200 k-points): 41 s on 4 vCPUs (Intel Xeon).", "Together these used 4.9 vCPU-minutes."]}}